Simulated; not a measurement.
{"formula": "KTlSnBr6", "space_group": "P-31c", "property": "Bader charges", "method": {"name": "r²SCAN+rVV10, with Bader's analysis of the density", "program": "our DFT code", "known_error": "In our tests on over 100 crystals, our DFT code's and VASP's mean charges of an element differed by 0.01 e in the median, and by about 0.3 e at most, in perchlorates, where our DFT code's match a calculation with all the electrons."}, "notes": ["A Bader charge is not an oxidation state: in a salt it's usually smaller, and in an alloy it also counts how the atoms share the space.", "Our own script averages the atoms' charges, and gives any maximum of the density on a bond between two like atoms of a non-metal or metalloid to those atoms.", "The values leave out spin–orbit coupling.", "The remaining notes are on the crystal's structure and ground state.", "Without spin–orbit coupling, the gap in r²SCAN+rVV10 of a halide of Tl or Pb is typically about 10% too narrow."], "structure": {"cell": {"a": 7.831, "c": 12.314}, "sites": [["K", "2c", "1/3", "2/3", 0.25], ["Tl", "2b", 0, 0, 0], ["Sn", "2d", "2/3", "1/3", 0.25], ["Br", "12i", 0.0605, 0.3938, 0.6258]], "relaxed_in": "r²SCAN+rVV10", "starting_structure": "a calculated one from the Alexandria database"}, "values": {"mean_charges_e": {"K": 0.85, "Tl": 0.73, "Sn": 1.8, "Br": -0.56}, "mean_basin_volumes_Å3": {"K": 22.4, "Tl": 33.5, "Sn": 14.7, "Br": 40.9}}, "ground_state": {"method": "r²SCAN+rVV10", "program": "our DFT code", "energy_above_hull_meV_per_atom": 79, "magnetic_order": "none"}, "notes_on_the_results": {"notes": ["The basins leave out 3% of the cell, where the density is under 0.001 electrons per bohr³."]}, "run_times": {"this_property": ["Our DFT code, r²SCAN+rVV10 single point with Bader charges (18 atoms, 75 k-points): 17 s on 16 vCPUs (Intel Xeon)."]}}